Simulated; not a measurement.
{"formula": "LiSrAlF6", "space_group": "P-31c", "property": "the elastic constants, and the bulk, shear and Young's moduli, in a hybrid", "method": {"name": "small strains in a hybrid, starting from the crystal as relaxed in HSEsol", "program": "dft", "run_in": "HSEsol", "as_run": ["The DFT code strained the relaxed crystal in HSEsol. Its stresses are corrected for a coarse k-mesh by runs of r²SCAN."], "in_general": "The crystal is strained slightly along each independent direction, in the hybrid that relaxed it and its own magnetic order. Each cell's atoms are relaxed on a coarse k-mesh, and r²SCAN's change of stress on a fine one corrects for that, except in a magnetic or correlated insulator, or where a strain nearly closes r²SCAN's gap. The moduli are Hill's means at 0 K. The DFT code relaxes the crystal and each strained cell's atoms, and gives the stresses. Our own scripts combine them and fit the constants."}, "notes": ["The DFT code strained the relaxed crystal in HSEsol. Its stresses are corrected for a coarse k-mesh by runs of r²SCAN."], "structure": {"cell": {"a": 5.04, "c": 10.2}, "sites": [["Li", "2c", "1/3", "2/3", 0.25], ["Sr", "2b", 0, 0, 0], ["Al", "2d", "2/3", "1/3", 0.25], ["F", "12i", 0.03, 0.3857, 0.6489]], "relaxed_in": "HSEsol", "starting_structure": "a calculated one from the Materials Project"}, "values": {"bulk_modulus_in_GPa": 66, "shear_modulus_in_GPa": 33, "Young's_modulus_in_GPa": 85}, "notes_on_the_results": {"notes": ["Elastic constants in GPa (atoms relaxed under strains of about 1%, x along a and y in the plane of a and b): C₁₁ = 106, C₁₂ = 40.0, C₁₃ = 49.1, C₃₃ = 108, C₄₄ = 46.7, C₁₅ = 20.3.", "A polycrystal, by Hill's mean: bulk modulus 66.3 GPa, shear modulus 32.9 GPa, Young's modulus 84.7 GPa, Poisson's ratio 0.29.", "Held at HSEsol's lattice and not its own, and with its atoms relaxed, r²SCAN gives a bulk modulus of 70.9 GPa and a shear modulus of 32.6 GPa."]}, "run_times": {"this_calculation": ["r²SCAN relaxation in a fixed cell for the elastic constants, 5 runs (18 atoms, 108 k-points, 4 steps): 10 to 16 s each on 16 vCPUs, summing to 60 s.", "HSEsol relaxation in a fixed cell for the elastic constants, 4 runs (18 atoms, 18 k-points): from 40 s (3 steps) to 99 s (5 steps) on 16 vCPUs, summing to 4.2 min.", "r²SCAN single point for the elastic constants, 8 runs (18 atoms): from 9 s (18 k-points) to 20 s (108 k-points) on 4 vCPUs (Intel Xeon), summing to 2.0 min.", "Together these used 90 vCPU-minutes."]}}